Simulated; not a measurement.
{"formula": "RbNdTe2", "space_group": "R-3m", "property": "Seebeck coefficient against doping and temperature", "of": {"carriers": "holes"}, "method": {"name": "Boltzmann equation at a constant relaxation time, on HSE06's bands without spin–orbit coupling, as our own script fitted them to its levels and r²SCAN's", "program": "Our DFT code and BoltzTraP2 26.3.1", "known_error": "In our only tests with gaps over 1 eV in r²SCAN, on three oxides and TiCoSb, whose gaps reach 2.2 eV, it fell short of all 14 measured coefficients, typically by a third. Those tests were with spin–orbit coupling. Our checks add no k-points between the lines that a note describes, so a value can occasionally be off by several times what they show, above all where many bands cross near an edge, as in a supercell."}, "notes": ["Each mass is that of one parabolic band with as many holes and the same conductivity or Seebeck coefficient.", "The values without an axis are for grains of all orientations side by side.", "While one sign of carrier conducts, the coefficient depends on how the relaxation time changes with energy, and not on its length. The second set of values has scattering in proportion to the density of states, which in doped crystals missed measurements by more, nearly always falling short, and sometimes had the wrong sign.", "The highest power factor is sought among the dopings of 10¹⁷ to 10²¹ per cm³ that give the coefficient the carriers' own sign, and leave the Fermi level within 0.5 eV of the gap.", "Doping only moves the Fermi level in the static crystal's bands, which is crude at 10²¹ per cm³. Phonon drag and polarons are left out, and whether the crystal can be so doped or so heated isn't calculated.", "The remaining notes are on the crystal's structure and ground state.", "Nd is calculated as trivalent, with its 4f electrons held in the core, so their moment and levels are left out. Its PAW file is pslibrary's, regenerated with an added f projector that was set by agreement with VASP.", "The gap in r²SCAN+rVV10 is typically 20 to 30% too narrow, by our tests.", "With spin–orbit coupling a gap in r²SCAN+rVV10 is usually too narrow, so it needn't be nearer the real one than the gap without.", "The ground state's values with spin–orbit coupling are our DFT code's without it, plus the changes that VASP finds in r²SCAN, since our DFT code can't add it with our PAW files that hold 4f electrons in the core."], "caution": "Some of these results are doubtful; see the notes after them.", "values": {"net_doping_per_cm3": [1e+18, 1e+19, 1e+20, 1e+21], "seebeck_coefficient_microvolt_per_K": {"300 K": [503, 308, 136, 24], "600 K": [597, 400, 210, 62], "900 K": [652, 454, 260, 102]}, "seebeck_coefficient_with_scattering_by_density_of_states_microvolt_per_K": {"300 K": [444, 250, 86, -3], "600 K": [538, 341, 156, 11], "900 K": [591, 393, 201, 34]}, "seebeck_coefficient_by_axis_microvolt_per_K": {"a": {"300 K": [505, 310, 138, 22], "600 K": [600, 402, 212, 58], "900 K": [652, 454, 260, 96]}, "c": {"300 K": [476, 280, 99, 89], "600 K": [558, 360, 173, 164], "900 K": [651, 454, 270, 186]}}, "conductivity_over_relaxation_time_1e18_per_ohm_m_s": {"300 K": [0.053, 0.53, 5.0, 34], "600 K": [0.047, 0.47, 4.5, 32], "900 K": [0.041, 0.41, 3.9, 30]}, "conductivity_over_relaxation_time_by_axis_1e18_per_ohm_m_s": {"a": {"300 K": [0.073, 0.73, 7.0, 50], "600 K": [0.066, 0.66, 6.4, 46], "900 K": [0.058, 0.58, 5.6, 42]}, "c": {"300 K": [0.013, 0.13, 1.0, 2.6], "600 K": [0.0085, 0.084, 0.72, 4.3], "900 K": [0.0066, 0.066, 0.61, 5.4]}}, "undoped_seebeck_coefficient_microvolt_per_K": {"900 K": -164}, "undoped_seebeck_coefficient_with_scattering_by_density_of_states_microvolt_per_K": {"900 K": -50}, "undoped_seebeck_coefficient_by_axis_microvolt_per_K": {"a": {"900 K": -68}, "c": {"900 K": -799}}, "undoped_conductivity_over_relaxation_time_1e18_per_ohm_m_s": {"900 K": 8.3e-05}, "undoped_conductivity_over_relaxation_time_by_axis_1e18_per_ohm_m_s": {"a": {"900 K": 0.00011}, "c": {"900 K": 3.3e-05}}, "undoped_carriers_of_each_sign_per_cm3": {"900 K": 890000000000000.0}, "fermi_level_below_the_valence_band_top_eV": {"300 K": [-0.08, -0.02, 0.06, 0.28], "600 K": [-0.23, -0.11, 0.03, 0.26], "900 K": [-0.4, -0.22, -0.03, 0.24]}, "conductivity_mass_in_electron_masses": {"300 K": [0.53, 0.54, 0.56, 0.83], "600 K": [0.6, 0.6, 0.62, 0.88], "900 K": [0.69, 0.69, 0.71, 0.95]}, "seebeck_mass_in_electron_masses": {"300 K": [1.1, 1.1, 1.1, 0.8], "600 K": [1.1, 1.1, 1.1, 1.1], "900 K": [1.1, 1.1, 1.1, 1.2]}, "highest_power_factor_over_relaxation_time_1e10_W_per_m_K2_s": {"300 K": 9.2, "600 K": 22, "900 K": 34}, "doping_at_that_power_factor_per_cm3": {"300 K": 1e+20, "600 K": 2e+20, "900 K": 4e+20}, "seebeck_coefficient_at_that_power_factor_microvolt_per_K": {"300 K": 124, "600 K": 158, "900 K": 160}, "gap_of_these_bands_eV": 1.91}, "structure": {"cell": {"a": 4.608, "c": 25.35}, "sites": [["Rb", "3a", 0, 0, 0], ["Nd", "3b", 0, 0, 0.5], ["Te", "6c", 0, 0, 0.2361]], "relaxed_in": "r²SCAN+rVV10", "starting_structure": "a measured one from the Crystallography Open Database"}, "ground_state": {"method": "r²SCAN+rVV10", "program": "our DFT code", "energy_above_hull_meV_per_atom": 0, "magnetic_order_without_4f_moments": "none"}, "notes_on_the_results": {"notes": ["The bands are r²SCAN's, corrected by a fit to HSE06's own levels at 56 k-points. Near the edges the fit misses a point that is left out of it by about 1 meV, on average.", "The bands have a gap of 1.91 eV, against a gap of 1.57 eV in r²SCAN. The 4f electrons of Nd are held in the core. That leaves out their moments, which would scatter the carriers, and their levels, which may lie in the gap and trap them.", "Within 0.3 eV of their top, the valence bands have maxima at Γ (one valley, shared by 2 bands).", "These bands leave out spin–orbit coupling, which our DFT code can't give with the PAW files that we made to hold 4f in the core. It would change the coefficient wherever it splits or moves a band's edge, and may well split the holes', which several bands share. In VASP's r²SCAN, the bands have a gap of 1.28 eV with it, and a gap of 1.57 eV without.", "The sums count the calculated bands' states within 1.2 eV of the band edges, with BoltzTraP2's limit on the Fermi function's argument (fd._FD_XMAX) set to 60. For the second set, our script finds the mean squared velocity at each energy in bins of 0.005 meV, on up to eight randomly shifted k-meshes.", "BoltzTraP2 interpolated the bands from 467 k-points that symmetry leaves distinct, and misses further points near the edges by about 1 meV. The crystal's lattice planes lie up to 8.5 Å apart, so each k-point near a band edge was put on a line of 16 across the zone, at right angles to those planes. As a check, the sums were repeated with lines of half as many, and with a Fourier series that is smoother from one line to the next, each time with other random shifts. That changes the given tables of Seebeck coefficients and conductivities by 2% or less, with a coefficient's size taken as at least 86 μV/K and at most 500.", "The undoped values hang on the gap, and the coefficient above all on the assumption that electrons and holes have the same relaxation time. At 900 K they hold only for a perfect crystal, since a real one's defects can outnumber so few carriers. At 300 and 600 K so few carriers cross the gap that they aren't given.", "The remaining notes are on the crystal's structure and ground state.", "The ground state's band edges weren't searched for again with spin–orbit coupling, so its gap with that may be too wide."]}, "run_times": {"this_property": ["Our DFT code, r²SCAN single point, 2 runs (4 atoms): 4 s (64 k-points) and 10 s (256 k-points) on 4 vCPUs (Intel Xeon).", "Our DFT code, r²SCAN single point with band energies, 2 runs (4 atoms, 64 k-points): 4 s (bands at 14 k-points) and 9 s (bands at 48 k-points) on 4 vCPUs (Intel Xeon).", "Our DFT code, r²SCAN single point with band energies, 2 runs (4 atoms, 64 k-points): 32 s (bands at 136 k-points) and 36 s (bands at 137 k-points) on 16 vCPUs (Intel Xeon).", "Our DFT code, r²SCAN single point with band energies, 5 runs (4 atoms, 64 k-points): from 7 s (bands at 15 k-points) to 18 s (bands at 35 k-points) on 4 vCPUs (Intel Xeon), summing to 64 s.", "Gaussian-process model of a hybrid's correction to the bands, 3 runs: 1 to 2 s each on 4 vCPUs (AMD EPYC), summing to 5 s.", "Our DFT code, HSE06 single point with band energies, 2 runs (4 atoms, 32 k-points, light settings): 43 s (bands at 20 k-points) and 1.8 min (bands at 28 k-points) on 16 vCPUs.", "BoltzTraP2, band interpolation and Boltzmann transport, 3 runs (4 atoms, 6 bands): from 16 s (363 irreducible k-points) to 19 s (467 irreducible k-points) on 4 vCPUs (AMD EPYC), summing to 53 s.", "BoltzTraP2, band interpolation and search for valleys (4 atoms, 6 bands, 200 irreducible k-points): 4 s on 4 vCPUs (AMD EPYC).", "Together these used 69 vCPU-minutes."]}}